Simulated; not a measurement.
{"subject": "Diffusion of one Zr adatom on Ta(100)", "series": ["Adatoms on Ta(100), in which the adatom changes", "Zr adatoms on metals' bcc (100) faces, in which the substrate's metal changes"], "substrate": "The cell has Ta₉₆ and one adatom, in 13.18 × 13.18 Å at 90°, and is 23.7 Å high. It was cut from the bcc crystal (a = 3.294 Å in r²SCAN+rVV10), and its lowest 32 atoms are held. The clean slab was relaxed in each semilocal method, also from one random shake, which found nothing lower by over 0.02 eV. No other reconstruction was tried, whatever the real face does.", "method": {"r²SCAN+rVV10": "Plane-wave PAW in the DFT code, with a cutoff of 450 eV (the middle of a smooth one), 3 × 3 k-points centred on Γ, Gaussian smearing of 0.15 eV extrapolated to zero, and a dipole correction. Spin is collinear, with a free moment. Each site and saddle is converged to 0.03 eV/Å on DFT's own forces, and each saddle's DFT curvature along its path is negative or nearly zero, unless a doubt says otherwise. Forces had an SCF tolerance of 1e-6 eV an atom, which is looser than the default. Each energy had the default, and the program's search for lower electronic states.", "PBEsol": "Converged in the same way at its own lattice constant (-0.4%), with a cutoff of 420 eV. Its points began at r²SCAN+rVV10's, and it had no search of its own for other sites or paths.", "RPBE": "Converged in the same way at its own lattice constant (+1.4%), with a cutoff of 420 eV. Its points began at r²SCAN+rVV10's, and it had no search of its own for other sites or paths.", "search": "The learned potential PET-MAD-S v1.6.0 and then PET-OMat-S v1.0.0, corrected to this case's 19 r²SCAN+rVV10 points, proposed the structures. From 5 unlike places it found 2 sites and traced 2 paths between sites, and 2 exchanges with one surface atom, of which DFT followed the lowest if it came within about 0.6 eV of the hops. Every energy here is DFT's, but which sites a saddle joins, and the stability of each point in other directions, rest on that corrected potential. An exchange that DFT didn't follow can still end far below the adatom's lowest site.", "left_out": "The energies have no zero-point or thermal part, and no spin–orbit coupling. The cell is neutral, and the surface has no defects but those named."}, "known_errors": ["Against 87 measured barriers on flat faces, mostly of metals, r²SCAN+rVV10's median error is 26% (0.08 eV), more often too high than too low, which misses our mark of 20%. Between cases that share an adatom or a substrate and differ by over 0.1 eV, it has the right order in 169 of 186 pairs, with a mean error of 47% of the mean difference. The measurements have errors too, and those of different laboratories sometimes differ severalfold. On the 67 that all three have, the median errors are 25% in r²SCAN+rVV10, 26% in PBEsol and 19% in RPBE.", "Against 26 measured adsorption energies of metal atoms, nearly all on metals, r²SCAN+rVV10's median error is 26% (0.53 eV; always guessing the measured median gives 15%), and it binds too strongly in 21. That misses our mark of 10%.", "A harder search from other starts, begun on another potential, was made for 24 random cases of this sort. It changed none of 31 barriers by over 0.03 eV, and 2 more had a value in only one of the searches. Rearranged structures are only met by chance, and it met one over 0.1 eV below the usual search's lowest in 1 of those cases. In one its lowest site was 1.6 eV (20%) higher.", "In 15 random cases on flat metals, two more layers with a finer k-mesh and more vacuum changed barriers by a mean of 0.01 eV (2% of their mean size) and at most 0.03 eV, and adsorption energies by a mean of 0.04 eV (1% or less of their mean size) and at most 0.14 eV. In 1 case the larger cell gave no barrier. In one more the two cells' lowest sites were unlike structures, 2.8 eV apart.", "In 11 random cases on flat metals, a wider cell changed barriers by a mean of 0.01 eV (3% of their mean size) and at most 0.07 eV, and adsorption energies by a mean of 0.04 eV (1% of their mean size) and at most 0.11 eV. In one more the two cells' lowest sites were unlike structures, 1.1 eV apart."], "meanings": "An adsorption energy is from the clean slab and the free atom, and is negative where the atom binds. A barrier for hopping is the highest saddle on the lowest route that was found from the adatom's lowest site to a copy of it, less that site's energy. A structure counts as rearranged, and not as a site, if an atom of the slab has left its place, or if the adatom lies over 2 Å below where it would touch the slab from above (by covalent radii).", "energies_eV": {"barrier for hopping, in the easiest direction": {"r²SCAN+rVV10": 0.532, "PBEsol": 0.41, "RPBE": 0.462}, "adsorption energy": {"r²SCAN+rVV10": -5.55, "PBEsol": -6.323, "RPBE": -5.186}}, "agreement_between_methods": ["The barrier for hopping spans 0.122 eV among these 3 methods, or 26% of their mean size.", "The adsorption energy spans 1.137 eV among these 3 methods, or 20% of their mean size.", "They agree on the sign of each energy that more than one of them gives."], "rates_per_second": {"about": "At 25, 100, 250 and 400 °C, for crossing one copy of that saddle from the site that its barrier counts from, by transition-state theory with no tunnelling or recrossing. Every method takes r²SCAN+rVV10's prefactors, which treat the adatom alone, on a held slab, as a quantum harmonic oscillator. The prefactors haven't been checked against measurements, and an error of 0.1 eV in a barrier changes a rate 49-fold at 25 °C and 5.6-fold at 400 °C.", "hopping, in the easiest direction": {"prefactor": "2.6e12, 2.6e12, 2.6e12, 2.6e12 (from vibrations of 3.4, 3.4 and 4.4 THz at the site, and 4.5 and 4.5 THz across the saddle)", "r²SCAN+rVV10": "2.6e3, 1.7e5, 1.9e7, 2.7e8", "PBEsol": "3.0e5, 7.5e6, 2.9e8, 2.2e9", "RPBE": "4.0e4, 1.5e6, 9.1e7, 9.0e8", "fastest_over_slowest": "1.2e2, 44, 15, 8.2"}}, "routes_in_r²SCAN+rVV10": {"barrier for hopping, in the easiest direction": "Routes of this height span the whole plane. On the corrected potential one of them has 2 moves, of 1.7 and 1.7 Å, and advances by (-3.3, 0.0) Å."}, "sites_and_saddles_in_r²SCAN+rVV10": {"lowest site": {"place": "a fourfold hollow", "nearest_neighbours_A": "4 Ta at 2.85, 1 Ta at 3.20", "height_over_the_clean_slab's_outermost_atom_A": 1.75, "most_displaced_atom_of_the_slab": "Ta, by 0.08 Å", "adatom's_Bader_charge_e": 0.33, "adatom's_Hirshfeld_moment_muB": 1.19, "cell's_moment_muB": 3.0, "change_in_the_work_function_eV": -0.23, "atoms_around_the_adatom_A": "Zr 0.00 0.00 0.00; Ta -1.63 1.63 -1.67; Ta -1.63 -1.63 -1.67; Ta 1.63 1.63 -1.67; Ta 1.63 -1.63 -1.67; Ta 0.00 0.00 -3.20"}, "saddle of the hop": {"energy_over_the_lowest_site_eV": 0.532, "place": "0.7 Å from a fourfold hollow", "nearest_neighbours_A": "2 Ta at 2.63, 1 Ta at 3.00, 2 Ta at 3.01", "height_over_the_clean_slab's_outermost_atom_A": 1.48, "most_displaced_atom_of_the_slab": "Ta, by 0.47 Å", "adatom's_Bader_charge_e": 0.43, "adatom's_Hirshfeld_moment_muB": 0.0, "change_in_the_work_function_eV": -0.12, "adatom's_rough_share_of_the_motion_along_the_path": 0.53, "atoms_around_the_adatom_A": "Zr 0.00 0.00 0.00; Ta 0.86 2.08 -1.35; Ta 0.86 -2.08 -1.35; Ta -0.61 0.00 -2.94; Ta -2.17 -1.57 -1.37; Ta -2.17 1.57 -1.37; Ta 2.52 0.00 -2.78"}, "other site 1": {"energy_over_the_lowest_site_eV": 0.36, "place": "a bridge", "nearest_neighbours_A": "2 Ta at 2.48", "height_over_the_clean_slab's_outermost_atom_A": 1.34, "most_displaced_atom_of_the_slab": "Ta, by 0.58 Å", "adatom's_Bader_charge_e": 0.5, "adatom's_Hirshfeld_moment_muB": 0.0, "change_in_the_work_function_eV": -0.03, "atoms_around_the_adatom_A": "Zr 0.00 0.00 0.00; Ta 2.20 0.00 -1.14; Ta -2.20 0.00 -1.14; Ta 0.00 -1.54 -2.69; Ta 0.00 1.54 -2.69; Ta -1.65 -3.14 -1.30; Ta 1.65 -3.14 -1.30; Ta -1.65 3.15 -1.30; Ta 1.65 3.15 -1.30"}}, "clean_surface": {"work_function_eV": {"r²SCAN+rVV10": 3.9, "PBEsol": 3.87, "RPBE": 3.62}, "top_layer's_d_band_centre_from_the_Fermi_level_eV": {"r²SCAN+rVV10": {"Ta": 0.92}}}, "free_atom": {"moment_muB": {"r²SCAN+rVV10": 4.0, "PBEsol": 4.0, "RPBE": 2.0}, "note": "Each is that method's lowest state, while the real atom has 2 unpaired electrons (by ASE's table)."}, "notes_on_the_results": {"doubts": ["The methods give the adatom unlike spins at its lowest site, with 1.2 μB in r²SCAN+rVV10, 0.0 μB in PBEsol and 0.7 μB in RPBE."]}, "run_times": ["r²SCAN+rVV10 relaxation of a bulk metal in the DFT code (1 atoms): 12 s on 8 vCPUs (AMD EPYC).", "r²SCAN+rVV10 relaxation of a clean slab (96 atoms): 1,426 s on 16 vCPUs (AMD EPYC).", "search for sites and paths on the learned potential PET-MAD-S v1.6.0 (97 atoms): 252 s on 8 vCPUs (AMD EPYC).", "r²SCAN+rVV10 single points that steer the search in the DFT code, 4 runs (97 atoms): 47 to 52 s each on one H100.", "search for sites and paths on the learned potential PET-OMat-S v1.0.0, corrected to the DFT points so far, 2 runs (97 atoms): 124 to 207 s each on 8 vCPUs (AMD EPYC).", "r²SCAN+rVV10 points that settle a minimum, and its search for lower states, in the DFT code, 2 runs (97 atoms): 112 to 120 s each on one H100.", "r²SCAN+rVV10 points that settle a saddle, and its search for lower states, in the DFT code (97 atoms): 175 s on one H100.", "r²SCAN+rVV10 single point of a clean slab, with the search for lower states, in the DFT code (96 atoms): 3,203 s on 16 vCPUs (AMD EPYC).", "r²SCAN+rVV10 states of a free atom in the DFT code (1 atoms): 291 s on 8 vCPUs (AMD EPYC).", "r²SCAN+rVV10 single points for the adatom's vibrations in the DFT code, 2 runs (97 atoms): 46 to 98 s each on one H100.", "PBEsol relaxation of a bulk metal in the DFT code (1 atoms): 8 s on 8 vCPUs (AMD EPYC).", "PBEsol relaxation of a clean slab, 2 runs (96 atoms): 50 to 502 s each on 16 vCPUs (AMD EPYC).", "PBEsol single point of a clean slab, with the search for lower states, in the DFT code (96 atoms): 601 s on 16 vCPUs (AMD EPYC).", "PBEsol states of a free atom in the DFT code (1 atoms): 100 s on 8 vCPUs (AMD EPYC).", "PBEsol points that settle a minimum, and its search for lower states, in the DFT code (97 atoms): 101 s on one H100.", "PBEsol points that settle a saddle, and its search for lower states, in the DFT code (97 atoms): 77 s on one H100.", "RPBE relaxation of a bulk metal in the DFT code (1 atoms): 9 s on 8 vCPUs (AMD EPYC).", "RPBE relaxation of a clean slab, 2 runs (96 atoms): 108 to 612 s each on 16 vCPUs (AMD EPYC, Intel Xeon).", "RPBE single point of a clean slab, with the search for lower states, in the DFT code (96 atoms): 774 s on 16 vCPUs (Intel Xeon).", "RPBE states of a free atom in the DFT code (1 atoms): 22 s on 8 vCPUs (AMD EPYC).", "RPBE points that settle a minimum, and its search for lower states, in the DFT code (97 atoms): 65 s on one H100.", "RPBE points that settle a saddle, and its search for lower states, in the DFT code (97 atoms): 117 s on one H100."]}